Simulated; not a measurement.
{"formula": "ZnTe", "space_group": "F-43m", "property": "point defect", "of": {"defect": "Li on Zn's site"}, "method": {"name": "DD-RSH-CAM supercell at one k-point, with the atoms held where r²SCAN+rVV10 left them after a search in PBEsol, and corrected for its size", "program": "VASP 6.6.1, with our DFT code for the band gap and the permittivities, and pydefect 0.10.1 for the correction", "known_error": "Four deep acceptors' levels were 0.4 to 1.2 eV deeper than measured."}, "notes": ["Charges from +1 to −1 were calculated, in a supercell of 54 atoms whose images lie 12.9 Å apart. There, at one mean-value k-point, away from Γ, VASP relaxed six defect structures with PBEsol, and then, with r²SCAN+rVV10, the best at each charge that the defect held. A relaxation stops, often at its first step in the second functional, once it is predicted to gain under 4 meV more in the first or 8 meV in the second, and that gain is counted. One that runs out of steps may have up to 50 meV left. The size correction (after Kumagai and Oba) uses a static permittivity of 10.3.", "Only the nearest neighbours are listed, so longer bonds may be left out.", "A shallow level's depth isn't the hybrid's own, since the model takes its mass and permittivity from the study in r²SCAN.", "The remaining notes are on the crystal's structure and ground state.", "The gap in r²SCAN+rVV10 is typically 20 to 30% too narrow, by our tests.", "With spin–orbit coupling a gap in r²SCAN+rVV10 is usually too narrow, so it needn't be nearer the real one than the gap without."], "caution": "Some of these results are doubtful; see the notes after them.", "structure": {"cell": {"a": 6.082}, "sites": [["Zn", "4a", 0, 0, 0], ["Te", "4c", 0.25, 0.25, 0.25]], "relaxed_in": "r²SCAN+rVV10", "starting_structure": "a calculated one from the Materials Project"}, "values": {"host_band_gap_eV": 2.8, "stable_charges": [0, -1], "transition_levels": [{"charges": "0/-1", "above_valence_band_eV": 0.07, "below_conduction_band_eV": 2.73, "kind": "shallow acceptor"}]}, "measured": ["Measured on ZnTe (F-43m): defect level above the valence band 60.5 meV (for Li, acceptor).", "Measured on ZnTe (F-43m): defect level above the valence band 58 meV (for Li, acceptor, cation site)."], "ground_state": {"method": "r²SCAN+rVV10", "program": "our DFT code", "energy_above_hull_meV_per_atom": 0, "magnetic_order": "none"}, "notes_on_the_results": {"notes": ["VASP then ran DD-RSH-CAM on two of the defect's structures and on the perfect cell, with the atoms held. Those are the states that were stable in r²SCAN or might become so, and the hybrid hasn't tested any other charge. The valence-band top is the perfect cell's highest level, moved by r²SCAN's step from its k-point to the true top, and the gap of 2.8 eV is DD-RSH-CAM's by our DFT code. These values leave out spin–orbit coupling, which narrows the ground state's gap by 0.28 eV. DD-RSH-CAM's share of exact exchange falls from 100% at short range to 13% at long range, which is the inverse of the crystal's electronic permittivity, and is half way between at 0.4 Å.", "As the Fermi level rises through the gap, the defect's charge goes from 0 to −1. (0/−1) is shallow: no deeper state of its hole was found, and a hydrogen-like model with a calculated band mass of 0.53 free-electron masses binds it by roughly 0.068 eV. No positive state was found to be stable in the gap.", "Counting from the valence-band top, the study from r²SCAN+rVV10's energies, in HSE06's gap of 2.3 eV, has (0/−1) shallow, about 0.068 eV from the valence-band top by a hydrogen-like model.", "At a charge of −1, it has 4 Te at 2.64 Å, where Zn had 4 Te at 2.63 Å.", "In DD-RSH-CAM some of the charge is in a band at a charge of 0, so that state is left out.", "These further numbers aren't settled. A state at a charge of 0 isn't counted, since some of the charge is in a band. If it is counted, then by DD-RSH-CAM's own states, at 0 and −1, (0/−1) lies 0.34 eV above the valence-band top. The energy of so spread a hole depends on the cell. At its one k-point, the perfect crystal's highest filled level lies 0.08 eV below the valence-band top, and the hole gains up to 0.20 eV by exchange with itself.", "The remaining notes are on the crystal's structure and ground state.", "The crystal's relaxation began in space group P3_1 with 6 atoms in the primitive cell, and ended within 0.03 Å of the higher symmetry of space group F-43m."]}, "run_times": {"this_property": ["Our DFT code, r²SCAN DFPT permittivity and Born charges with their ground state (2 atoms, 7×7×7 k-mesh, further k-points of its own for the field's response): 13 s on 4 vCPUs (AMD EPYC).", "Our DFT code, RPA@r²SCAN dielectric matrix at one q-point with its ground state (2 atoms, 2×2×2 k-mesh, 505 empty bands, 150 eV screening cutoff): 4 s on 4 vCPUs (AMD EPYC).", "Our DFT code, DD-RSH-CAM single point (2 atoms, 6×6×6 k-mesh): 8 s on 16 vCPUs (AMD EPYC).", "Our DFT code, DD-RSH-CAM's screened stand-in single point with band energies (2 atoms, 6×6×6 k-mesh, bands at 3 k-points): 17 s on 16 vCPUs (AMD EPYC).", "Our DFT code, r²SCAN single point, 2 runs (2 atoms): 4 s (6×6×6 k-mesh) and 6 s (9×9×9 k-mesh) on 4 vCPUs.", "Our DFT code, r²SCAN single point with band energies, 3 runs (2 atoms): from 5 s (7×7×7 k-mesh, bands at 4 k-points) to 7 s (6×6×6 k-mesh, bands at 45 k-points) on 4 vCPUs (AMD EPYC), summing to 18 s.", "Our DFT code, HSE06 single point with band energies (2 atoms, 6×6×6 k-mesh, bands at 3 k-points): 13 s on 16 vCPUs (AMD EPYC).", "Our DFT code, r²SCAN DFPT Γ-point phonons, permittivity and Born charges with their ground state (2 atoms, 7×7×7 k-mesh, further k-points of its own for the field's response): 16 s on 4 vCPUs (AMD EPYC).", "pydefect, finite-size charge corrections, 6 runs: 2 to 3 s each on 4 vCPUs, summing to 13 s.", "Its runs, timed or not, include those on the perfect crystal, and the semilocal search for the defect's structures."]}}